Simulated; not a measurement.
{"formula": "CsTi3Bi5", "space_group": "P6/mmm", "property": "a first look at the mean thermal expansion and, from orthorhombic up, each axis's", "method": {"name": "quasi-harmonic phonons in a learned potential, starting from the crystal as relaxed in r²SCAN+rVV10", "program": "the learned potential PET-OMat", "settings": {"potential": "PET-OMat"}, "run_in": "PET-OMat", "in_general": "The potential, not DFT, relaxes the crystal, whose phonons are calculated with it pulled and pushed. Grüneisen's relation gives the expansion, at the volume of 0 K. A potential's phonons can change erratically with strain. Which axis expands most is often wrong. The potential gives the forces and stresses. Our own scripts relax the crystal and take its compliance and force constants by finite differences, phonopy interpolates those, and the scripts sum over the modes."}, "structure": {"cell": {"a": 5.782, "c": 9.396}, "sites": [["Cs", "1a", 0, 0, 0], ["Ti", "3g", 0.5, 0, 0.5], ["Bi", "1b", 0, 0, 0.5], ["Bi", "4h", "1/3", "2/3", 0.2419]], "relaxed_in": "r²SCAN+rVV10", "starting_structure": "a calculated one from the Open Quantum Materials Database"}, "values": {"mean_linear_thermal_expansion_at_300_K_by_a_learned_potential_in_10⁻⁶/K": null, "mean_linear_thermal_expansion_from_300_to_1000_K_by_a_learned_potential_in_10⁻⁶/K": null, "mean_Grüneisen_parameter_at_300_K_by_a_learned_potential": null, "thermal_pressure_coefficient_at_300_K_by_a_learned_potential_in_MPa/K": null, "Reuss_bulk_modulus_at_300_K_by_a_learned_potential_in_GPa": null, "heat_capacity_at_constant_pressure_at_300_K_by_a_learned_potential_in_J/(K·mol_of_atoms)": null, "thermal_expansion_along_a_at_300_K_by_a_learned_potential_in_10⁻⁶/K": null, "thermal_expansion_along_b_at_300_K_by_a_learned_potential_in_10⁻⁶/K": null, "thermal_expansion_along_c_at_300_K_by_a_learned_potential_in_10⁻⁶/K": null}, "notes_on_the_results": {"notes": ["Thermal expansion, quasi-harmonic to first order, in the learned potential PET-OMat, which learned PBE. The potential itself relaxed the crystal, to 31.55 Å³ per atom, and every value here is for that structure, which DFT didn't relax. The expansion isn't settled, since some modes change so steeply with strain that the approximation fails by 300 K, as it does near a soft mode or in a very anharmonic crystal. Taken at face value it gives a mean linear coefficient of 122 × 10⁻⁶/K. The numbers that follow may be far off, and aren't counted as results. The phonons are on a dense mesh, with the crystal pulled and pushed a little. The axes are those of its cell in P6/mmm, with a = 5.84 and c = 9.62 Å. The values along them are very unsure: the length of our pulls alone can part two equivalent directions by 10 × 10⁻⁶/K, as it did when hcp Zr was treated as orthorhombic. It leaves out electrons, spins, defects, melting and other changes of phase, and any anharmonicity beyond the modes' shift with strain.", "At 300 K the mean linear coefficient is 122 × 10⁻⁶/K: −20.1 across c and 405 along c. That is for the cell about which the crystal was pulled, since its energy at 0 K has no minimum near enough to be trusted."]}, "run_times": {"this_calculation": ["The learned potential PET-OMat, relaxation (9 atoms): 12 s on 4 vCPUs (Intel Xeon).", "The learned potential PET-OMat, relaxation, and quasi-harmonic phonons in supercells (9-atom unit cell): 89 s on 4 vCPUs (Intel Xeon).", "Together these used 6.7 vCPU-minutes."]}}